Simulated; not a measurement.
{"series": "V_W in monolayer WS₂", "what_changes": "the biaxial strain", "about": "These values are gathered from the members' own records, and the series may have further members that aren't given here. A pair of members is compared in the methods that have both. The methods disagree on it if two put it in opposite orders, each by more than any stated margin, and it's otherwise too close to tell if one is within that margin. Signs are counted likewise. A percentage is null where the mean size is within the margin. Agreement between methods doesn't show that they're right.", "quantities": [{"quantity": "the neutral defect's formation energy, with every element from its own phase, in eV", "methods_and_checks": ["Plane-wave DFT, of single defects or pairs in free-standing monolayers, in cells of 72 to 252 sites at Γ, with no spin–orbit coupling. Each charge's lowest shape and spin was searched for, and charged cells are corrected to a lone defect. HSE06, r²SCAN+rVV10 and rev-vdW-DF2 are relaxed on their own lattices. The screened hybrid, whose exact exchange follows the sheet's screening, is a single point on HSE06's structure. X_Y is X on a site of Y, v a vacancy, ad an adatom and i an interstitial. The levels missed their lab check, by about 15% of the gap against 12 that were measured on substrates, and ordered those no better than chance. HSE06's type of doping was right in 24 of 26 cases. No formation energy was checked against a measurement."], "members": [{"member": "-2%", "note": "Its reservoir is a metal that HSE06 suits poorly.", "HSE06": 0.06, "r²SCAN+rVV10": -0.04, "rev-vdW-DF2": 0.01}, {"member": "0%", "note": "Its reservoir is a metal that HSE06 suits poorly.", "HSE06": 0.04, "r²SCAN+rVV10": -0.05, "rev-vdW-DF2": 0.07}, {"member": "+2%", "note": "Its reservoir is a metal that HSE06 suits poorly.", "HSE06": -0.09, "r²SCAN+rVV10": -0.19, "rev-vdW-DF2": -0.05}, {"member": "+4%", "note": "Its reservoir is a metal that HSE06 suits poorly.", "HSE06": -0.26, "r²SCAN+rVV10": -0.35, "rev-vdW-DF2": -0.2}], "agreement": {"margin": 0.1, "all methods": {"on_each_member's_sign": {"agree": 1, "disagree": 0, "too_close_to_tell": 3}, "on_each_pair's_order": {"agree": 4, "disagree": 0, "too_close_to_tell": 2}}, "r²SCAN+rVV10 against HSE06": {"on_each_member's_sign": {"agree": 1, "disagree": 0, "too_close_to_tell": 3}, "on_each_pair's_order": {"agree": 5, "disagree": 0, "too_close_to_tell": 1}, "mean_difference": -0.095, "mean_absolute_difference_as_percent_of_the_mean_size": 84.4, "mean_absolute_difference_in_changes_between_members_as_percent_of_their_mean_size": 3.7}, "rev-vdW-DF2 against HSE06": {"on_each_member's_sign": {"agree": 1, "disagree": 0, "too_close_to_tell": 3}, "on_each_pair's_order": {"agree": 4, "disagree": 0, "too_close_to_tell": 2}, "mean_difference": 0.02, "mean_absolute_difference_as_percent_of_the_mean_size": 40.0, "mean_absolute_difference_in_changes_between_members_as_percent_of_their_mean_size": 31.2}}}, {"quantity": "the (+1/0) level, in eV above the middle of each method's own gap", "methods_and_checks": ["Plane-wave DFT, of single defects or pairs in free-standing monolayers, in cells of 72 to 252 sites at Γ, with no spin–orbit coupling. Each charge's lowest shape and spin was searched for, and charged cells are corrected to a lone defect. HSE06, r²SCAN+rVV10 and rev-vdW-DF2 are relaxed on their own lattices. The screened hybrid, whose exact exchange follows the sheet's screening, is a single point on HSE06's structure. X_Y is X on a site of Y, v a vacancy, ad an adatom and i an interstitial. The levels missed their lab check, by about 15% of the gap against 12 that were measured on substrates, and ordered those no better than chance. HSE06's type of doping was right in 24 of 26 cases. No formation energy was checked against a measurement."], "members": [{"member": "-2%", "note": "HSE06's gap is 2.55 eV. The defect overlaps its images, so this value depends on the cell's size.", "HSE06": -1.5, "screened hybrid": -1.47}, {"member": "0%", "note": "HSE06's gap is 2.36 eV. The defect overlaps its images, so this value depends on the cell's size. In r²SCAN+rVV10 it moves by -0.14 eV from Γ to the zone's boundary. At the charge +1, r²SCAN+rVV10 has another shape or spin than HSE06, and rev-vdW-DF2 starts from that. At the charge +1 the carrier is lower when spread over the cell in r²SCAN+rVV10, where a higher state that holds it is counted.", "HSE06": -1.33, "screened hybrid": -1.31, "r²SCAN+rVV10": -1.3, "rev-vdW-DF2": -1.22}, {"member": "+2%", "note": "HSE06's gap is 1.87 eV. At the charge +1 the carrier is lower when spread over the cell in HSE06, where a higher state that holds it is counted.", "HSE06": -1.31, "screened hybrid": -1.22, "r²SCAN+rVV10": -1.04, "rev-vdW-DF2": -1.01}, {"member": "+4%", "note": "HSE06's gap is 1.38 eV. The defect overlaps its images, so this value depends on the cell's size. At the charge +1 the carrier is lower when spread over the cell in HSE06, where a higher state that holds it is counted.", "HSE06": -1.08, "screened hybrid": -0.96, "rev-vdW-DF2": -0.78}], "agreement": {"margin": 0.1, "all methods": {"on_each_member's_sign": {"agree": 4, "disagree": 0}, "on_each_pair's_order": {"agree": 5, "disagree": 0, "too_close_to_tell": 1}}, "screened hybrid against HSE06": {"on_each_member's_sign": {"agree": 4, "disagree": 0}, "on_each_pair's_order": {"agree": 5, "disagree": 0, "too_close_to_tell": 1}, "mean_difference": 0.065, "mean_absolute_difference_as_percent_of_the_mean_size": 5.0, "mean_absolute_difference_in_changes_between_members_as_percent_of_their_mean_size": 28.1}, "rev-vdW-DF2 against HSE06": {"on_each_member's_sign": {"agree": 3, "disagree": 0}, "on_each_pair's_order": {"agree": 2, "disagree": 0, "too_close_to_tell": 1}, "mean_difference": 0.237, "mean_absolute_difference_as_percent_of_the_mean_size": 19.1, "mean_absolute_difference_in_changes_between_members_as_percent_of_their_mean_size": 76.0}, "r²SCAN+rVV10 against HSE06": {"on_each_member's_sign": {"agree": 2, "disagree": 0}, "on_each_pair's_order": {"agree": 0, "disagree": 0, "too_close_to_tell": 1}, "mean_difference": 0.15, "mean_absolute_difference_as_percent_of_the_mean_size": 11.4, "mean_absolute_difference_in_changes_between_members_as_percent_of_their_mean_size": null}}}, {"quantity": "the (0/-1) level, in eV above the middle of each method's own gap", "methods_and_checks": ["Plane-wave DFT, of single defects or pairs in free-standing monolayers, in cells of 72 to 252 sites at Γ, with no spin–orbit coupling. Each charge's lowest shape and spin was searched for, and charged cells are corrected to a lone defect. HSE06, r²SCAN+rVV10 and rev-vdW-DF2 are relaxed on their own lattices. The screened hybrid, whose exact exchange follows the sheet's screening, is a single point on HSE06's structure. X_Y is X on a site of Y, v a vacancy, ad an adatom and i an interstitial. The levels missed their lab check, by about 15% of the gap against 12 that were measured on substrates, and ordered those no better than chance. HSE06's type of doping was right in 24 of 26 cases. No formation energy was checked against a measurement."], "members": [{"member": "-2%", "note": "HSE06's gap is 2.55 eV. In r²SCAN+rVV10 with spin–orbit coupling a carrier spreads over the cell, unlike in HSE06.", "HSE06": -0.61, "screened hybrid": -0.58, "r²SCAN+rVV10": -0.5, "rev-vdW-DF2": -0.42}, {"member": "0%", "note": "HSE06's gap is 2.36 eV. In r²SCAN+rVV10 with spin–orbit coupling a carrier spreads over the cell, unlike in HSE06.", "HSE06": -0.42, "screened hybrid": -0.41, "r²SCAN+rVV10": -0.36, "rev-vdW-DF2": -0.41}, {"member": "+2%", "note": "HSE06's gap is 1.87 eV.", "HSE06": -0.18, "screened hybrid": -0.19, "r²SCAN+rVV10": -0.16, "rev-vdW-DF2": -0.19}, {"member": "+4%", "note": "HSE06's gap is 1.38 eV.", "HSE06": 0.03, "screened hybrid": -0.01, "r²SCAN+rVV10": 0.02, "rev-vdW-DF2": -0.02}], "agreement": {"margin": 0.1, "all methods": {"on_each_member's_sign": {"agree": 3, "disagree": 0, "too_close_to_tell": 1}, "on_each_pair's_order": {"agree": 5, "disagree": 0, "too_close_to_tell": 1}}, "screened hybrid against HSE06": {"on_each_member's_sign": {"agree": 3, "disagree": 0, "too_close_to_tell": 1}, "on_each_pair's_order": {"agree": 6, "disagree": 0}, "mean_difference": -0.0025, "mean_absolute_difference_as_percent_of_the_mean_size": 7.3, "mean_absolute_difference_in_changes_between_members_as_percent_of_their_mean_size": 10.6}, "r²SCAN+rVV10 against HSE06": {"on_each_member's_sign": {"agree": 3, "disagree": 0, "too_close_to_tell": 1}, "on_each_pair's_order": {"agree": 6, "disagree": 0}, "mean_difference": 0.045, "mean_absolute_difference_as_percent_of_the_mean_size": 16.1, "mean_absolute_difference_in_changes_between_members_as_percent_of_their_mean_size": 18.5}, "rev-vdW-DF2 against HSE06": {"on_each_member's_sign": {"agree": 3, "disagree": 0, "too_close_to_tell": 1}, "on_each_pair's_order": {"agree": 5, "disagree": 0, "too_close_to_tell": 1}, "mean_difference": 0.035, "mean_absolute_difference_as_percent_of_the_mean_size": 21.0, "mean_absolute_difference_in_changes_between_members_as_percent_of_their_mean_size": 34.3}}}]}